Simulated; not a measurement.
{"formula": "Mg2Rh9Zn", "space_group": "P4/mmm", "property": "relaxed structure and formation energy", "method": {"name": "r²SCAN", "program": "dft", "known_error": "On alloys and other crystals with few anions or none in our tests, it missed measured formation enthalpies by 0.05 eV per atom and volumes by 1.5% on average. Its competing phases and elements may have used any of our builds. Put on one zero, their energies agreed within 0.13 meV per atom in nine of ten, but about one magnetic run in fifty ended in another state."}, "notes": ["A learned potential took the relaxation's first steps, and DFT finished it. No distortion of lower symmetry was looked for, except any that an order of spins or orbitals brings, so the crystal may be unstable against one.", "The hull is built from a list of measured and predicted phases of these elements, in the same method. Most of those were relaxed by a learned potential and then loosely by DFT, which in a few left the potential's cell as it was.", "In our tests the cohesive energies of 22 transition metals missed by 0.4 eV per atom on average, and a compound carries its elements' errors in proportion.", "The states at the Fermi level are averaged over about 0.1 eV.", "A label such as Rh1 counts that element's sites, in the structure's order.", "The formation energy is relative to hcp Mg, fcc Rh and hcp Zn.", "Our list of phases has no other structure of this formula, so none was compared."], "values": {"formation_energy_eV_per_atom": -0.171, "energy_above_hull_meV_per_atom": 85, "cohesive_energy_eV_per_atom": 4.66, "band_gap_eV": 0.0, "states_at_fermi_level_per_eV_per_atom": 1.11, "unenhanced_sommerfeld_coefficient_mJ_per_K2_per_mol_of_atoms": 2.61, "density_g_per_cm3": 10.27, "volume_Å3_per_atom": 14.02, "magnetic_order": "none", "dimensions_of_bonding": 3, "is_polar": false, "nearest_neighbours_Å": {"Rh–Rh": 2.67, "Rh–Zn": 2.67, "Mg–Rh": 2.7}, "neighbours": {"Mg": "12 Rh (4 at 2.70, 4 at 2.72 and 4 at 2.73 Å) [cuboctahedron]", "Rh1": "8 Rh at 2.67 Å and 4 Zn at 2.70 Å [cuboctahedron]", "Rh2": "8 Rh (4 at 2.70 and 4 at 2.72 Å) and 4 Mg at 2.72 Å [cuboctahedron]", "Rh3": "4 Mg at 2.70 Å and 8 Rh (4 at 2.72 and 4 at 2.73 Å) [cuboctahedron]", "Rh4": "8 Rh (2 at 2.67, 4 at 2.70 and 2 at 2.73 Å), 2 Zn at 2.67 Å and 2 Mg at 2.73 Å [cuboctahedron]", "Zn": "12 Rh (8 at 2.67 and 4 at 2.70 Å) [cuboctahedron]"}, "shortest_distances_of_other_pairs_Å": {"Mg–Mg": 3.82, "Zn–Zn": 3.82, "Mg–Zn": 3.82}, "lowest_mixture_of_other_formulas": [{"formula": "MgRh3", "space_group": "Imm2", "share_of_atoms": 0.5, "formation_energy_eV_per_atom": -0.267, "structure_is_from": "the Materials Project"}, {"formula": "MgRh7", "space_group": "Fm-3m", "share_of_atoms": 0.333, "formation_energy_eV_per_atom": -0.15, "structure_is_from": "Alexandria"}, {"formula": "RhZn", "space_group": "Pm-3m", "share_of_atoms": 0.167, "formation_energy_eV_per_atom": -0.436, "structure_is_from": "the Materials Project"}], "energy_above_that_mixture_meV_per_atom": 85}, "structure": {"cell": {"a": 3.822, "c": 11.515}, "sites": [["Mg", "2g", 0, 0, 0.332], ["Rh", "1c", 0.5, 0.5, 0], ["Rh", "2e", 0, 0.5, 0.5], ["Rh", "2h", 0.5, 0.5, 0.3313], ["Rh", "4i", 0, 0.5, 0.1625], ["Zn", "1a", 0, 0, 0]], "relaxed_in": "r²SCAN", "before_relaxation": {"source": "a calculated one from the Alexandria database", "space_group": "P4/mmm", "cell": {"a": 3.864, "c": 11.633}, "sites": [["Mg", "2g", 0, 0, 0.3325], ["Rh", "1c", 0.5, 0.5, 0], ["Rh", "2e", 0, 0.5, 0.5], ["Rh", "2h", 0.5, 0.5, 0.3316], ["Rh", "4i", 0, 0.5, 0.1631], ["Zn", "1a", 0, 0, 0]]}}, "notes_on_the_results": {"notes": ["No lower state came from starting with parallel or opposed spins. The first, coarse run had moments, which died in the relaxation."]}, "run_times": {"relaxation_and_ground_state": ["The learned potential PET-MAD, first guess at the structure, which DFT may not use (12 atoms): 12 s on 4 vCPUs (Intel Xeon).", "r²SCAN single point, 13 runs (12 atoms): from 13 s (243 k-points, light settings) to 77 s (243 k-points, spin-polarised, light settings) on 4 vCPUs (Intel Xeon), summing to 6.8 min.", "r²SCAN relaxation, 3 runs (12 atoms): from 19 s (486 k-points, 4 steps) to 21 s (256 k-points, spin-polarised, 5 steps) on 16 vCPUs, summing to 60 s.", "r²SCAN single point with band energies (12 atoms, 256 k-points, bands at 126 k-points): 7 s on 16 vCPUs (AMD EPYC).", "Together these used 46 vCPU-minutes."]}}